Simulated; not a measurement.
{"formula": "ScRhZn4", "space_group": "F-43m", "property": "surface energy and band edges", "of": {"face": "(1 1 0)", "terminations": ["ScRhZn2, with 2 Zn at 1.24 Å beneath it as cut", "2 Zn, with ScRhZn2 at 1.24 Å beneath it as cut"]}, "method": {"name": "r²SCAN on a slab, with HSE06 for the band edges that are marked so", "program": "dft", "known_error": "In our tests on ten faces, ionisation energies were on average 0.4 eV off in HSE06 and 0.8 in r²SCAN, and up to 1.1 and 1.7 too low (MgO), and seven faces' affinities 0.3 and 0.4 eV off on average, and up to 0.9 and 1.2; the surface energy is untested."}, "notes": ["The band edges given are the crystal's own.", "The surface stress is rough: in our test on one face of a metal, it went from 0.8 to 1.9 N/m with the mesh and the thickness.", "The cut breaks 20.2 Rh–Zn (2.90 Å), 20.2 Sc–Zn (2.91 Å), 17.3 Zn–Zn (2.46 to 2.49 Å) and 5.8 Sc–Rh (3.03 Å) bonds per nm², for the two new faces together.", "The slab's two sides differ, so its energy and stress are their means, and any pair of numbers is in the order of the terminations.", "The slab is bare and stoichiometric. A learned potential (PET-OMat) chose its cut and starting positions, from which r²SCAN relaxed it, with its middle held. A reconstruction may have been missed.", "The remaining notes are on the crystal's structure and ground state.", "In an intermetallic compound, boride, carbide or silicide of a transition metal, the gap in r²SCAN can be too wide as well as too narrow."], "caution": "Some of these results are doubtful; see the notes after them.", "structure": {"cell": {"a": 7.007}, "sites": [["Sc", "4a", 0, 0, 0], ["Rh", "4c", 0.25, 0.25, 0.25], ["Zn", "16e", 0.6243, 0.6243, 0.6243]], "relaxed_in": "r²SCAN", "starting_structure": "a calculated one from the Alexandria database", "slab": {"atoms": 48, "thickness_A": 19.8, "surface_cell": {"a": 4.95, "b": 7.01, "gamma": 90.0}}}, "values": {"mean_surface_energy_J_per_m2": 1.66, "ionisation_energy_eV": [3.71, 3.77], "electron_affinity_eV": [3.24, 3.3], "ionisation_energy_hse06_eV": [3.66, 3.64], "electron_affinity_hse06_eV": [3.11, 3.09], "work_function_eV": [3.96, 4.02], "mean_tensile_surface_stress_averaged_over_directions_N_per_m": 1.4, "outer_atoms_move_out_from_slab_middle_A": [{"Sc": -0.14, "Rh": -0.48, "Zn": 0.13}, {"Zn": -0.03}]}, "ground_state": {"method": "r²SCAN", "program": "dft", "energy_above_hull_meV_per_atom": 0, "magnetic_order": "none"}, "notes_on_the_results": {"notes": ["The slab has no gap, because its faces have states of their own or charge passes between them. Moments or a larger reconstruction could open a gap and lower the energy.", "In the slab's middle the Fermi level lies 0.2 eV under the crystal's gap. In a thick crystal, charge would pass between the face and the inside and bend the bands, so the ionisation energy and the affinity may be too low by about as much.", "The band edges in HSE06 rest on its gap for the crystal, of 0.55 eV. In our tests on eight semiconductors of Ru or Ir, HSE06's gaps were 0.3 eV wider than measured on average, and r²SCAN's were the nearer in six.", "HSE06 was run on a mesh that is coarse for a slab with no gap, so its band edges are less sure.", "Another cut of this face gives 1.69 J/m²."]}, "run_times": {"this_property": ["The learned potential PET-OMat, first guess at the structure, which DFT may not use (6 atoms): 11 s on 4 vCPUs (AMD EPYC).", "The learned potential PET-OMat, screening and relaxations of candidate slabs, 3 runs (at most 128 atoms): from 32 s (1 face) to 3.8 min (7 faces) on 16 vCPUs, summing to 4.9 min.", "r²SCAN single point, 19 runs: from 26 s (36 atoms, 36 k-points, cell with vacuum) to 9.2 min (96 atoms, 48 k-points, cell with vacuum) on 16 vCPUs (Intel Xeon), summing to 34 min.", "r²SCAN single point, 10 runs: from 13 s (6 atoms, 324 k-points) to 3.0 min (6 atoms, 2,376 k-points) on 4 vCPUs (Intel Xeon), summing to 9.7 min.", "r²SCAN relaxation in a fixed cell, 15 runs (cell with vacuum): from 16 s (24 atoms, 25 k-points, 6 steps) to 5.6 min (96 atoms, 24 k-points, 5 steps) on 16 vCPUs (Intel Xeon), summing to 23 min.", "HSE06 single point with band energies (6 atoms, 6×6×6 k-mesh, bands at 2 k-points): 24 s on 16 vCPUs (AMD EPYC).", "r²SCAN single point with band energies (6 atoms, 6×6×6 k-mesh, bands at 1 k-point): 5 s on 4 vCPUs (Intel Xeon).", "HSE06 single point, 5 runs (cell with vacuum): from 81 s (24 atoms, 25 k-points) to 6.2 min (60 atoms, 9 k-points) on 16 vCPUs (Intel Xeon), summing to 15 min.", "Together these used 21 vCPU-hours.", "These runs were for 5 cuts of its faces together."]}}